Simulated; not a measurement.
{"formula": "ZrNiZn", "space_group": "P-62m", "property": "Bader charges", "method": {"name": "r²SCAN, with Bader's analysis of the density", "program": "our DFT code", "known_error": "In our tests on over 100 crystals, our DFT code's and VASP's mean charges of an element differed by 0.01 e in the median, and by about 0.3 e at most, in perchlorates, where our DFT code's match a calculation with all the electrons."}, "notes": ["Sites are numbered by element in the order of the structure's list, and are given only where an element's atoms differ by 0.05 e or more.", "A Bader charge is not an oxidation state: in a salt it's usually smaller, and in an alloy it also counts how the atoms share the space.", "Our own script averages the atoms' charges, and gives any maximum of the density on a bond between two like atoms of a non-metal or metalloid to those atoms.", "Electrons between the atoms, as in an electride, count as an atom's unless the density has a maximum there."], "structure": {"cell": {"a": 6.837, "c": 3.423}, "sites": [["Zr", "3f", 0.4064, 0, 0], ["Ni", "1a", 0, 0, 0], ["Ni", "2d", "1/3", "2/3", 0.5], ["Zn", "3g", 0.7439, 0, 0.5]], "relaxed_in": "r²SCAN", "starting_structure": "a calculated one from the Open Quantum Materials Database"}, "values": {"mean_charges_e": {"Zr": 1.54, "Ni": -1.18, "Zn": -0.36}, "charges_of_unlike_sites_e": {"Ni1": -0.82, "Ni2": -1.36}, "mean_basin_volumes_Å3": {"Zr": 14.2, "Ni": 16.7, "Zn": 15.3}}, "ground_state": {"method": "r²SCAN", "program": "our DFT code", "energy_above_hull_meV_per_atom": 0, "magnetic_order": "none"}, "run_times": {"this_property": ["Our DFT code, r²SCAN single point with Bader charges (9 atoms, 960 k-points): 52 s on 4 vCPUs (AMD EPYC)."]}}